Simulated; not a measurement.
{"formula": "CaIrO3", "space_group": "R-3c", "property": "magnetocrystalline anisotropy and orbital moments", "method": {"name": "r²SCAN with spin–orbit coupling, by second variation with a local stand-in for r²SCAN's exchange–correlation kernel in the spins' response", "program": "dft", "known_error": "On 20 ferromagnetic metals in our tests, given their measured structures and orders, it had the measured easy direction for 15 and the anisotropy constant within a factor of two for 10, but another order can reverse its sign."}, "notes": ["These values belong to the calculated collinear order, which may well not be the real one, and another order would have others.", "The finest k-mesh has 2,744 points, with 74 empty bands and a smearing of 0.1 eV.", "The remaining notes are on the crystal's structure and ground state.", "Without a U, r²SCAN can turn an insulating oxide or halide with moments into a metal.", "The magnetic orders were compared without spin–orbit coupling, which is strong on Ir, and can change which is lowest.", "r²SCAN can give a metal moments that are too large, or that the real one lacks, and can choose the wrong order."], "caution": "The crystal's structure or ground state is in some doubt; see the notes after the results.", "structure": {"cell": {"a": 5.583, "c": 12.789}, "sites": [["Ca", "6a", 0, 0, 0.25], ["Ir", "6b", 0, 0, 0], ["O", "18e", 0.4029, 0, 0.25]], "relaxed_in": "r²SCAN", "starting_structure": "a calculated one from the Open Quantum Materials Database"}, "values": {"anisotropy_constant_MJ_per_m3": null}, "ground_state": {"method": "r²SCAN", "program": "dft", "energy_above_hull_meV_per_atom": 81, "magnetic_order": "ferromagnetic"}, "notes_on_the_results": {"notes": ["None of the figures below is given as a value, since it is an oxide or a halide that comes out as a metal, which is often false and then spoils the anisotropy.", "Spin–orbit coupling is added to the collinear state by second variation. In r²SCAN the spin moments within atomic spheres are Ir 0.47, O 0.11 μB. The net spin moment gives μ₀M = 0.20 T.", "The easy axis comes out as c. Spins at right angles to it, along a, cost 11.18 meV per magnetic atom more, so K = 31.13 MJ/m³, to within about 1.78 from the k-points and their smearing.", "Orbital moments within atomic spheres, in second variation, with the spins along c and then along a, and positive where parallel to the atom's spin: Ir 0.093 and 0.162; O 0.012 and 0.015 μB.", "The remaining notes are on the crystal's structure and ground state.", "The crystal lies 81 meV per atom above another structure of this formula, a measured one (COD 9010357) in space group Cmcm.", "The Ir ions lie on a symmetry axis and, by a rough count from the net moment, may have their d level partly filled, and no run started from a Jahn–Teller distortion that alternates from ion to ion. So r²SCAN could have missed a gap that needs such a distortion, or an order of the orbitals or charges.", "Spin–orbit coupling takes the ground state's density of states at the Fermi level from 0.32 to 0.24 per eV per atom.", "Spin–orbit coupling takes the ground state's largest spin moment from 0.47 to 0.23 μB."]}, "run_times": {"this_property": ["r²SCAN single point with force-theorem magnetic anisotropy (10 atoms, 7×7×7 k-mesh, spin-polarised): 48 s on 4 vCPUs (AMD EPYC).", "r²SCAN single point with force-theorem magnetic anisotropy (10 atoms, 7×7×7 k-mesh, 14×14×14 k-mesh for the non-self-consistent bands, spin-polarised): 45 s on 16 vCPUs (AMD EPYC).", "pymatgen, Ewald sums of magnetic dipoles: 1 s on 4 vCPUs (AMD EPYC).", "Together these used 15 vCPU-minutes."]}}